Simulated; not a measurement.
{"formula": "C7H15N3O5", "space_group": "P2_1", "property": "orbital make-up of the electronic states", "method": {"name": "r²SCAN+rVV10, with Löwdin's projections of the states", "program": "our DFT code", "known_error": "In our tests on 61 crystals, our DFT code and VASP agreed within 0.05 eV on a centre and 1 point on a share nine times in ten, but another choice of orbitals often changes a share by 10 to 60% of itself, and typically moves a centre by 0.1 eV, or by 0.3 for an early metal's d and 0.7 for a metal's p."}, "notes": ["Our DFT code projects the states on free atoms' orbitals, made orthogonal by Löwdin's method, and our own script averages over energy, so counts and shares are approximate.", "A shell's centre is the mean energy of the middle 80% of its filled states, over all its element's atoms, and its marks are the means around their 10% and 90% points. Its count includes its share of the bonds, so a formally empty shell has one too.", "What a shell has below the lowest energy that is counted, as in the 2s bands of N, O and F, is left out, so its count can be short.", "Energies are from the valence-band top, and states are counted down to −12 eV. A shell may have gaps between its marks, so its centre is a mean and needn't be a level. Weight in a distant band can pull a mark far out, and the centre too.", "The shares of the highest filled and the lowest empty state are means over any states that are degenerate with them. Those within 0.3 eV can differ, since a flatter band nearby can outweigh that state.", "The rest of the states lies in shells that aren't named, such as most elements' outer s, or in no orbital, as between the atoms.", "The remaining notes are on the crystal's structure and ground state.", "In a crystal of molecules, the gap in r²SCAN+rVV10 was typically 35 to 45% narrower than by G₀W₀ in our tests."], "structure": {"cell": {"a": 7.623, "b": 5.313, "c": 12.057, "beta": 103.03}, "sites": [["C", "2a", 0.0959, 0.005, 0.2519], ["C", "2a", 0.2148, 0.0154, 0.7307], ["C", "2a", 0.2273, 0.1981, 0.9155], ["C", "2a", 0.2523, 0.1873, 0.2853], ["C", "2a", 0.3025, 0.4107, 0.9982], ["C", "2a", 0.3258, 0, 0.642], ["C", "2a", 0.3394, 0.2308, 0.1852], ["H", "2a", -0.011, 0.3934, 0.4856], ["H", "2a", -0.0007, 0.0797, 0.1788], ["H", "2a", 0.0291, 0.9791, 0.3222], ["H", "2a", 0.0757, 0.0587, 0.6877], ["H", "2a", 0.1226, 0.4429, 0.1065], ["H", "2a", 0.1433, 0.8233, 0.2277], ["H", "2a", 0.1653, 0.5432, 0.5291], ["H", "2a", 0.2078, 0.3646, 0.3151], ["H", "2a", 0.2152, 0.8277, 0.7678], ["H", "2a", 0.2535, 0.5914, 0.96], ["H", "2a", 0.3301, 0.0182, 0.4461], ["H", "2a", 0.3776, 0.3235, 0.8055], ["H", "2a", 0.4491, 0.4131, 0.0129], ["H", "2a", 0.4493, 0.9226, 0.3537], ["H", "2a", 0.4892, 0.2052, 0.4134], ["O", "2a", 0.1186, 0.0429, 0.9371], ["O", "2a", 0.1196, 0.3763, 0.5048], ["O", "2a", 0.2652, 0.8531, 0.5583], ["O", "2a", 0.471, 0.1157, 0.6543], ["O", "2a", 0.4813, 0.1247, 0.1796], ["N", "2a", 0.2494, 0.3849, 0.1046], ["N", "2a", 0.2847, 0.1958, 0.8188], ["N", "2a", 0.3885, 0.0792, 0.3806]], "relaxed_in": "r²SCAN+rVV10", "starting_structure": "a measured one from the Crystallography Open Database"}, "values": {"filled_shells": {"C 2p": {"electrons_per_atom": 2.5, "centre_eV": -5.02, "lower_mark_eV": -8.4, "upper_mark_eV": -2.3}, "H 1s": {"electrons_per_atom": 0.6, "centre_eV": -5.6, "lower_mark_eV": -9.2, "upper_mark_eV": -2.6}, "O 2p": {"electrons_per_atom": 4.8, "centre_eV": -2.6, "lower_mark_eV": -6.6, "upper_mark_eV": -0.2}, "N 2p": {"electrons_per_atom": 3.8, "centre_eV": -5.56, "lower_mark_eV": -9.0, "upper_mark_eV": -0.3}}, "shares_within_0.3_eV_of_the_valence_band_top_percent": {"O 2p": 62, "N 2p": 22, "C 2p": 9, "H 1s": 4, "the rest": 2}, "shares_within_0.3_eV_of_the_conduction_band_bottom_percent": {"C 2p": 49, "O 2p": 19, "N 2p": 12, "H 1s": 11, "the rest": 8}, "shares_of_the_highest_filled_state_percent": {"O 2p": 60, "N 2p": 22, "C 2p": 13, "H 1s": 3, "the rest": 3}, "shares_of_the_lowest_empty_state_percent": {"C 2p": 47, "O 2p": 17, "N 2p": 13, "H 1s": 12, "the rest": 11}}, "ground_state": {"method": "r²SCAN+rVV10", "program": "our DFT code", "energy_above_hull_meV_per_atom": 109, "magnetic_order": "none"}, "run_times": {"this_property": ["Our DFT code, r²SCAN+rVV10 single point with density of states (60 atoms, 60 k-points, 440-point k-mesh for the density of states): 3.8 min on 16 vCPUs (Intel Xeon)."]}}